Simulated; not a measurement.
{"formula": "La10Sn3Bi3", "space_group": "P-62m", "property": "orbital make-up of the electronic states", "method": {"name": "r²SCAN, with Löwdin's projections of the states", "program": "our DFT code", "known_error": "In our tests on 61 crystals, our DFT code and VASP agreed within 0.05 eV on a centre and 1 point on a share nine times in ten, but another choice of orbitals often changes a share by 10 to 60% of itself, and typically moves a centre by 0.1 eV, or by 0.3 for an early metal's d and 0.7 for a metal's p."}, "notes": ["Our DFT code projects the states on free atoms' orbitals, made orthogonal by Löwdin's method, and our own script averages over energy, so counts and shares are approximate.", "A shell's centre is the mean energy of the middle 80% of its filled states, over all its element's atoms, and its marks are the means around their 10% and 90% points. Its count includes its share of the bonds, so a formally empty shell has one too.", "Energies are from the Fermi level, and states are counted down to −12 eV, or −17 for La 5d, Sn 5s, Sn 5p, Bi 6s and Bi 6p. A shell may have gaps between its marks, so its centre is a mean and needn't be a level. Weight in a distant band can pull a mark far out, and the centre too.", "Densities of states are of both spins, and are converged to about 5%, except beside narrow peaks and in dips. Those at the Fermi level are averaged over about 0.1 eV, so beside a steep edge they take in its tail.", "The rest of the states lies in shells that aren't named, such as most elements' outer s, or in no orbital, as between the atoms. Most metals' empty p shells aren't projected on, so their neighbours' counts and shares take in part of that weight.", "The d shell of La is wide enough to take in part of the neighbours' states, so its weight in the filled states and at the Fermi level can be too high.", "The f shell of La is empty in the free atom, so its count is mixed in from other states, and its weight in the filled states and at the Fermi level depends much on the projection.", "These states are calculated without spin–orbit coupling, which would split Bi 6p and Sn 5p.", "The remaining notes are on the crystal's structure and ground state.", "r²SCAN can give a metal moments that are too large, or that the real one lacks, and can choose the wrong order."], "structure": {"cell": {"a": 9.697, "c": 6.837}, "sites": [["La", "3f", 0.2576, 0, 0], ["La", "3g", 0.7414, 0, 0.5], ["La", "4h", "1/3", "2/3", 0.2446], ["Sn", "3f", 0.616, 0, 0], ["Bi", "3g", 0.3836, 0, 0.5]], "relaxed_in": "r²SCAN", "starting_structure": "a calculated one from the Alexandria database"}, "values": {"filled_shells": {"La 5d": {"electrons_per_atom": 2.1, "centre_eV": -1.59, "lower_mark_eV": null, "upper_mark_eV": -0.3}, "La 4f": {"electrons_per_atom": 0.1, "centre_eV": -1.32, "lower_mark_eV": -3.4, "upper_mark_eV": -0.2}, "Sn 5s": {"electrons_per_atom": 1.4, "centre_eV": -7.0, "lower_mark_eV": -7.2, "upper_mark_eV": -6.1}, "Sn 5p": {"electrons_per_atom": 3.0, "centre_eV": -1.59, "lower_mark_eV": -2.9, "upper_mark_eV": -0.9}, "Bi 6s": {"electrons_per_atom": 1.6, "centre_eV": -10.93, "lower_mark_eV": -11.1, "upper_mark_eV": -10.5}, "Bi 6p": {"electrons_per_atom": 3.6, "centre_eV": -2.54, "lower_mark_eV": -3.3, "upper_mark_eV": -1.3}}, "states_at_the_fermi_level_per_eV_per_atom": 0.59, "mean_states_per_eV_per_atom_in_ranges_from_the_fermi_level": {"−1.5 to 0 eV": 0.82, "−0.3 to 0 eV": 0.51, "0 to 0.3 eV": 0.84, "0 to 1.5 eV": 1.39}, "shares_at_the_fermi_level_percent": {"La 5d": 80, "La 4f": 7, "Sn 5p": 3, "Bi 6p": 2, "the rest": 7}, "states_at_the_fermi_level_per_eV_per_atom_of_its_element": {"La 5d": 0.76, "La 4f": 0.064, "Sn 5s": 0.007, "Sn 5p": 0.11, "Bi 6s": 0.008, "Bi 6p": 0.076}}, "ground_state": {"method": "r²SCAN", "program": "our DFT code", "energy_above_hull_meV_per_atom": 3, "magnetic_order": "ferromagnetic"}, "notes_on_the_results": {"notes": ["Part of La 5d lies far down, among the s bands, which pull its lower mark down to −4.9 eV, so that isn't given as a value.", "Within 1.5 eV of the Fermi level the density of states, per eV and atom and averaged over about 0.1 eV, is highest (4.33) at the upper end of that range. Within 1.5 eV of the Fermi level it is lowest (0.46) at −0.10 eV."]}, "run_times": {"this_property": ["Our DFT code, r²SCAN single point with density of states (16 atoms, 5×5×5 k-mesh, 640-point k-mesh for the density of states, spin-polarised): 7.0 min on 16 vCPUs (AMD EPYC)."]}}